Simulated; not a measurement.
{"formula": "NiP2", "space_group": "C2/c", "property": "an insulator's quasiparticle gap, as photoemission measures it", "method": {"name": "G₀W₀, starting from the crystal as relaxed in r²SCAN", "program": "dft", "settings": {"start": "PBE"}, "as_run": ["G₀W₀ from PBE, by the DFT code, on the structure that r²SCAN relaxed in the DFT code, with the screening's full dependence on frequency and without spin–orbit coupling or phonons."], "by_quantity": ["band gap, least direct gap: G₀W₀ from PBE"], "in_general": "One step of many-body perturbation theory corrects a starting functional's band edges for screened exchange and correlation. Excitons, phonons and spin–orbit coupling, which usually lower absorption edges, are left out. Started from r²SCAN it averaged 0.1 eV above 24 simple solids' measured gaps, and started from HSE06 0.3, scattering by 0.2. Those tests extrapolated the basis, where this calculation takes the DFT code's correction for it, and their errors needn't hold where compact d or f levels form a band edge. The DFT code calculates the quasiparticle levels. Our own scripts extrapolate them in k-points, apply the DFT code's correction for the incomplete basis, interpolate the corrections onto the crystal's denser bands, and for heavy atoms may estimate spin–orbit coupling from its effect in r²SCAN.", "caveats": ["One step of GW depends on its start. From PBE it usually leaves gaps too narrow, most with shallow filled d levels, or where it more than doubles PBE's gap."]}, "notes": ["G₀W₀ from PBE, by the DFT code, on the structure that r²SCAN relaxed in the DFT code, with the screening's full dependence on frequency and without spin–orbit coupling or phonons."], "caution": "Some of these results are doubtful; see the notes after them.", "values": {"band_gap_by_G₀W₀_from_PBE_in_eV": 0.6, "least_direct_gap_by_G₀W₀_from_PBE_in_eV": 0.63, "excess_of_the_least_direct_gap_over_the_band_gap_by_G₀W₀_from_PBE_in_eV": 0.03}, "structure": {"cell": {"a": 6.472, "b": 5.574, "c": 5.596, "beta": 119.16}, "sites": [["Ni", "4c", 0.25, 0.25, 0], ["P", "8f", 0.1953, 0.115, 0.3332]], "relaxed_in": "r²SCAN", "starting_structure": "a measured one from the Crystallography Open Database"}, "notes_on_the_results": {"notes": ["Band gap by G₀W₀: 0.60 eV, indirect, from a point near k = (0.46, 0.02, −0.45) to a point near k = (0.5, 0, −0.62). At their nearest, the two edges' k-points lie 0.21 Å⁻¹ apart. The least direct gap is 0.63 eV, at a point near k = (0.51, 0.01, −0.61). Other k-points, in another valley or along a flat band, lie so near an edge in energy that whether the gap is direct is too close to tell. Taken at face value, the valence band is 0.01 eV lower at a point near k = (0.43, 0.27, −0.39) than at a point near k = (0.46, 0.02, −0.45). Here k is in the reciprocal axes of the conventional cell.", "In PBE, G₀W₀'s two edge states lie 0.39 eV apart. With bare exact exchange in place of PBE's exchange and correlation they would lie 6.9 eV apart, so screening takes back 6.3 eV. The quasiparticles' weights Z are 0.66 at the top and 0.75 at the bottom.", "Convergence: 144 k-points, with the screening and the empty bands cut off at 100 eV, give an unconverged 0.14 eV between the final edge states. Extrapolating the mesh, from 75 and 144 points, changes that by −0.02 eV. The DFT code's own correction for the incomplete basis, taken from two further runs on that finer mesh, one without it and one with it and with the program's own choice of bands and screening cutoff, changes those states' separation by +0.48 eV. An edge lies between the mesh's points, where the correction is interpolated. The numerical error is about ±0.28 eV, mostly from the basis. That error's share from the basis isn't measured for this crystal, but is taken as 40% of the correction, and at least 0.25 eV.", "The compact d levels of Ni converge very slowly with the basis in GW, so where they form a band edge, the gap rests on the DFT code's correction for that basis, and may be off by a few tenths of an eV. If the gap lies between d levels of Ni, it is among the least sure in GW, and two starts can differ by over 0.5 eV."], "on_the_method": {"caveats": ["The compact d levels of Ni converge very slowly with the basis in GW, so where they form a band edge, the gap rests on the DFT code's correction for that basis, and may be off by a few tenths of an eV.", "An edge lies between the mesh's points, where the correction is interpolated. The numerical error is about ±0.28 eV, mostly from the basis. That error's share from the basis isn't measured for this crystal, but is taken as 40% of the correction, and at least 0.25 eV."], "uncertainty_of_the_calculation": {"band gap": "0.28 eV"}}}, "run_times": {"this_calculation": ["G₀W₀@PBE quasiparticle energies with their ground state (6 atoms, 75 k-points, 228 bands, 100 eV screening cutoff): 3.9 min on 4 vCPUs (Intel Xeon).", "G₀W₀@PBE quasiparticle energies with their ground state (6 atoms, 144 k-points, 228 bands, 100 eV screening cutoff): 4.1 min on 16 vCPUs (AMD EPYC).", "G₀W₀@PBE quasiparticle energies without the basis correction, with their ground state (6 atoms, 144 k-points, 228 bands, 100 eV screening cutoff): 4.3 min on 4 vCPUs (Intel Xeon).", "G₀W₀@PBE quasiparticle energies with the basis correction, with their ground state (6 atoms, 144 k-points, 157 bands, 100 eV screening cutoff): 4.2 min on 4 vCPUs (Intel Xeon).", "r²SCAN single point with band energies (6 atoms, 240 k-points, bands at 56 k-points): 9 s on 4 vCPUs (Intel Xeon).", "Together these used 1.9 vCPU-hours."]}}